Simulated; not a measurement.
{"formula": "Rb4U3S10", "space_group": "Cmmm", "property": "Bader charges", "method": {"name": "r²SCAN+rVV10, with Bader's analysis of the density", "program": "our DFT code", "known_error": "In our tests on over 100 crystals, our DFT code's and VASP's mean charges of an element differed by 0.01 e in the median, and by about 0.3 e at most, in perchlorates, where our DFT code's match a calculation with all the electrons."}, "notes": ["Sites are numbered by element in the order of the structure's list, and are given only where an element's atoms differ by 0.05 e or more.", "A Bader charge is not an oxidation state: in a salt it's usually smaller, and in an alloy it also counts how the atoms share the space.", "Our own script averages the atoms' charges, and gives any maximum of the density on a bond between two like atoms of a non-metal or metalloid to those atoms.", "The remaining notes are on the crystal's structure and ground state.", "A partly filled 5f shell has several states in r²SCAN, and a calculation can end in one that is up to 0.1 eV per atom above the lowest, with another gap and another ranking of the magnetic orders. An order of the 5f electrons can distort a crystal far more here than it really does: in our tests it strained a cubic one by 3.5%.", "The ground state's moments on uranium are the spins alone, without the orbital moments that spin–orbit coupling brings. The real moments on uranium, and their order, may be quite different, or they may vanish.", "r²SCAN puts the filled 5f levels of uranium too high and the empty ones too low, so the real gap may be much wider than r²SCAN's.", "r²SCAN+rVV10 can choose the wrong magnetic order, or give one to a crystal that really has none."], "caution": "The crystal's structure or ground state is in some doubt; see the notes after the results.", "values": {"mean_charges_e": {"Rb": 0.84, "U": 2.16, "S": -0.99}, "charges_of_unlike_sites_e": {"S1": -0.96, "S2": -0.93, "S3": -1.02, "S4": -1.0, "S5": -1.01, "S6": -0.98}, "mean_basin_volumes_Å3": {"Rb": 28.3, "U": 17.9, "S": 32.4}}, "structure": {"cell": {"a": 7.326, "b": 36.989, "c": 7.327}, "sites": [["Rb", "4i", 0, 0.2968, 0], ["Rb", "4i", 0, 0.431, 0], ["Rb", "4j", 0, 0.069, 0.5], ["Rb", "4j", 0, 0.2031, 0.5], ["U", "2a", 0, 0, 0], ["U", "2c", 0.5, 0, 0.5], ["U", "4i", 0, 0.1401, 0], ["U", "4j", 0, 0.3592, 0.5], ["S", "4i", 0, 0.0704, 0], ["S", "4i", 0, 0.2059, 0], ["S", "4j", 0, 0.2928, 0.5], ["S", "4j", 0, 0.4301, 0.5], ["S", "8o", 0.2495, 0, 0.2495], ["S", "16r", 0.2464, 0.1381, 0.2462]], "relaxed_in": "r²SCAN+rVV10", "starting_structure": "a calculated one from the Alexandria database"}, "ground_state": {"method": "r²SCAN+rVV10", "program": "our DFT code", "energy_above_hull_meV_per_atom": null, "magnetic_order": "ferrimagnetic", "kind_of_order_is_decided_in_this_method": false}, "notes_on_the_results": {"notes": ["The remaining notes are on the crystal's structure and ground state.", "The crystal's structure is within 0.1 Å of space group I4/mmm.", "The crystal's relaxation began in space group I4/mmm with 17 atoms in the primitive cell, and didn't keep that symmetry.", "The magnetic order is undecided, since the lowest states are too close to rank with confidence.", "The f electrons can settle in several states here, and a plain start needn't reach the lowest. So after a first relaxation and search of the magnetic orders, our DFT code searched for it, on coarse settings and with no symmetry imposed. The r²SCAN+rVV10 structure and order were then found again, starting from that search's orbitals. A lower state may still exist, as in a larger cell. The crystal isn't compared with competing phases, since their orbitals weren't searched in that way. The ground state wasn't run with spin–orbit coupling, since such a run can't be started from chosen orbitals here."]}, "run_times": {"this_property": ["Our DFT code, r²SCAN+rVV10 single point with Bader charges (34 atoms, 48 k-points, spin-polarised): 31 min on 4 vCPUs (Intel Xeon)."]}}